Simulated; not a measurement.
{"formula": "Ba2NdMoO6", "space_group": "P-1", "property": "electronic permittivity and Born charges", "method": {"name": "HSE06 perturbation theory, with the ions held, on the structure from r²SCAN+U (U = 2.7 eV on Mo), in its magnetic order", "program": "our DFT code", "known_error": "In our tests of HSE06 on 15 magnetic insulators, beside four in which it gave no value or didn't finish, the electronic permittivity was typically 6% from the measured one, and no crystal's mean error was much over 10%, except in two compounds of Eu, whose values were 20 and 51% too high, but no tested crystal had 4f in the core or had a moment on a 4d or 5d metal."}, "notes": ["The indices and the reflectance, at normal incidence, hold well below the gap and above the vibrations, and the polarisability is by Clausius and Mossotti's relation. A single permittivity is a mean over directions, and the single index and the reflectance follow from the mean electronic permittivity. The principal indices are listed lowest first, and the birefringence is their spread.", "Tensors have x along a and y in the plane of a and b, and a Born tensor is that of the atom at its site's listed position, with a row for each direction of the field. An element's sites are numbered in the structure's order.", "The structure's stability wasn't tested in HSE06.", "The remaining notes are on the crystal's structure and ground state.", "The crystal's structure is within 0.1 Å of space group C2/m.", "Nd is calculated as trivalent, with its 4f electrons held in the core, so their moment and levels are left out. Its PAW file is pslibrary's, regenerated with an added f projector that was set by agreement with VASP.", "The gap in r²SCAN+U may be too narrow, but a U on Mo or W can also open a gap in a crystal that is really a metal.", "r²SCAN+U can choose the wrong magnetic order, or give one to a crystal that really has none.", "A U can give moments to a compound with one d electron that really has none, as it does the metal SrVO₃, and VO₂, whose ions really pair."], "caution": "Some of these results are doubtful; see the notes after them.", "values": {"electronic_permittivity": 4.58, "refractive_index": 2.14, "principal_refractive_indices": [2.123, 2.145, 2.154], "birefringence": 0.032, "reflectance_below_the_gap": 0.132, "electronic_polarisability_Å3_per_formula_unit": 20.4, "electronic_permittivity_tensor": [[4.58, 0.05, -0.02], [0.05, 4.53, 0], [-0.02, 0, 4.63]], "born_charges_e": [{"site": "Ba", "mean": 2.71, "tensor": [[2.71, 0.01, -0.05], [-0.06, 2.7, 0], [0, -0.04, 2.71]]}, {"site": "Nd", "mean": 5.04, "tensor": [[5.13, -0.23, 0.04], [0.34, 4.9, -0.15], [-0.32, 0.19, 5.08]]}, {"site": "Mo", "mean": 6.68, "tensor": [[7.03, -0.58, -0.12], [-0.69, 6.77, 0.09], [-0.06, 0.03, 6.24]]}, {"site": "O1", "mean": -2.93, "tensor": [[-3.72, 1.63, 0.24], [1.61, -3.22, -0.09], [0.26, -0.11, -1.86]]}, {"site": "O2", "mean": -2.82, "tensor": [[-1.91, 0.08, -0.15], [0.05, -1.85, 0.14], [-0.08, 0.08, -4.69]]}, {"site": "O3", "mean": -2.82, "tensor": [[-3.16, -1.31, 0], [-1.42, -3.47, -0.02], [0.01, -0.04, -1.82]]}]}, "structure": {"cell": {"a": 6.042, "b": 6.007, "c": 6.081, "alpha": 59.7, "beta": 59.82, "gamma": 88.65}, "sites": [["Ba", "2i", 0.2591, 0.7552, 0.4929], ["Nd", "1a", 0, 0, 0], ["Mo", "1e", 0.5, 0.5, 0], ["O", "2i", 0.2177, 0.6636, 0.055], ["O", "2i", 0.3013, 0.2394, 0.4643], ["O", "2i", 0.3039, 0.2341, -0.0021]], "relaxed_in": "r²SCAN+U (U = 2.7 eV on Mo)", "starting_structure": "a measured one from the Crystallography Open Database"}, "ground_state": {"method": "r²SCAN+U", "program": "our DFT code", "energy_above_hull_meV_per_atom": 4, "magnetic_order_without_4f_moments": "antiferromagnetic"}, "notes_on_the_results": {"notes": ["Where the gap without exact exchange is narrow or closed, as it is here, HSE06's electronic permittivity can be far off."]}, "run_times": {"this_property": ["Our DFT code, HSE06 single point (20 atoms, 24 k-points, spin-polarised): 7.2 min on 16 vCPUs (Intel Xeon).", "Our DFT code, HSE06 DFPT permittivity and Born charges with their ground state (20 atoms, 24 k-points, spin-polarised): 22 min on 32 vCPUs (Intel Xeon).", "Together these used 13 vCPU-hours."]}}